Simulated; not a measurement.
{"material": "amorphous SiO₂/largely crystalline HfO₂ with an oxide layer of 75% V and 25% Sc", "family": "dipole layers between amorphous silica and largely crystalline hafnia", "design": {"dopant": "V", "codopant": "Sc", "share": 25}, "added_cations_1e14_per_cm2": {"Sc": 1.81, "V": 5.44}, "method": "Learned potentials made this structure. NEP89 quenched the two films, and PET-MAD relaxed them, and then, with every mass set to 25 u, melted the middle of the stack at 5000 K, held it at 3200 K for 4.5 ps, cooled it to 1400 K in 9 ps and then to 100 K, and relaxed it. r²SCAN at 500 eV (PAW, Γ point, dipole correction) then relaxed it for up to 12 steps, towards 0.12 eV/Å. Atoms tagged 0 stayed where the potentials put them, and those tagged 2 moved as one body. The undoped stacks' and crystalline oxides' values were calculated beforehand in the DFT code, with the same PAW files. A threshold shift is the vacuum step of a blank, which is the same stack with a layer of HfO₂, less this stack's.", "check_against_measurements": "This method missed its check: for six elements, differences between mean shifts were 0.32 V off, where 0.25 was allowed and predicting no change gives 0.44. That supports a large change's direction, and not its size. The other quantities are unchecked. Measured with Sc alone, in other stacks: −0.05 V for a whole film of its oxide, with fixed charge taken out (Adachi et al., ECS Transactions 11(4), 157, 2007). No measured shift was compared for V.", "limits": "There is no silicon channel, gate metal or fixed charge, and the layer was put at the interface by hand. The potentials have no explicit long-range electrostatics. PET-MAD's energies favour large dipoles more than r²SCAN's do, so it probably exaggerates differences between layers. The slab's free faces can set its gap. The melt's height is fixed by an assumed volume for each oxide, which the added thickness mostly repeats.", "note": "This is one small glass. Its step scatters from glass to glass by 0.6 to 1.2 V, depending on the layer, so only the mean of many is a prediction. A state's shares are as the DFT code divides it among the atoms, and another division would give other shares.", "zero_of_the_shifts": "The blank only adds HfO₂ to HfO₂, which should shift nothing, yet its vacuum step lies 0.26 ± 0.05 V from that of the stack with no layer, for an unknown cause. So the zero of these shifts is unsure by about that much, and those from the blank were mostly more negative than the measured ones. This layer's mean shift is negative from the blank and positive from the stack with no layer, so the calculation doesn't show which way it moves a threshold.", "threshold_shift_of_all_cells_V": {"mean": -0.127, "standard_error": 0.072, "cells": 121, "mean_from_the_stack_with_no_layer": 0.141}, "r2SCAN": {"vacuum_step_hafnia_less_silica_eV": -1.544, "slab_gap_eV": 2.005, "highest_filled_state_shares": {"O": 0.93, "Si": 0.0, "Hf": 0.04, "V": 0.02, "Sc": 0.0}, "lowest_empty_state_shares": {"O": 0.23, "Si": 0.0, "Hf": 0.03, "V": 0.73, "Sc": 0.0}, "threshold_shift_V": -0.006, "largest_force_left_eV_per_angstrom": 0.088, "dopants": {"Sc": {"effective_coordination_number": 5.21, "oxygen_bond_angstrom": 2.078, "share_of_its_oxygens_on_Si": 0.0, "share_of_its_oxygens_on_Hf": 0.56}, "V": {"effective_coordination_number": 4.07, "oxygen_bond_angstrom": 1.743, "share_of_its_oxygens_on_Si": 0.15, "share_of_its_oxygens_on_Hf": 0.67}}, "Si_O_Si_bridges": 44, "oxygens_on_one_Si": 8, "O_O_bonds": 0}, "structure_from_the_learned_potentials": {"cell_angstrom": [10.5, 10.5, 30.0], "elements": "O O Si O O O O O O O Si O O O Si Si O O Si Si O O Si Si O O Si O Si Si O Si Si Si Si Si O Si Si O Si O Si O O O O O Si O O O O O O Si O O O O O O O Si O O Si O O O O O Hf O O Hf O O O O O Hf Hf Hf O Hf O O O O Hf O O O Hf O O Hf Hf O O O O O O O Hf O O O Hf Hf Hf O O O O O O O O Hf O O O Hf Hf Hf O Hf O Hf O O Hf O O O O Hf Hf Hf O O V V O O O O O O Sc O O V O Sc V O V V O O O O O O O O", "tags": "01011101001011010000100101111100011100000000010100001111011111011111100021121221221111222221221111221121121221112112212122112112122221121122122111111111111111111111111111", "positions_angstrom": [[8.918, 8.432, 8.531], [1.488, 7.987, 11.82], [9.775, 1.052, 7.297], [8.053, 10.14, 10.276], [9.526, 7.863, 10.964], [5.882, 0.752, 11.34], [4.837, 8.443, 8.129], [10.182, 6.274, 13.019], [6.283, 1.078, 8.745], [0.777, 1.049, 6.71], [5.735, 7.48, 11.311], [5.702, 6.305, 5.701], [0.896, 9.916, 10.178], [4.81, 6.8, 10.148], [7.134, 6.383, 6.573], [10.423, 7.708, 12.298], [3.78, 4.45, 5.446], [2.109, 9.531, 5.585], [1.842, 8.138, 6.427], [5.511, 2.351, 8.099], [9.9, 8.878, 13.292], [2.535, 3.349, 7.4], [4.111, 5.93, 6.096], [8.163, 3.759, 10.624], [6.579, 3.515, 7.876], [9.255, 0.534, 14.648], [0.632, 1.002, 10.002], [6.824, 5.144, 19.043], [8.755, 9.597, 14.18], [8.426, 8.578, 10.048], [4.159, 5.885, 7.72], [8.142, 3.76, 7.599], [2.794, 3.078, 8.969], [1.763, 1.383, 12.602], [2.696, 4.0, 11.648], [10.327, 4.636, 12.846], [8.94, 2.442, 6.998], [2.239, 0.499, 6.283], [9.228, 8.556, 6.94], [8.087, 7.658, 6.171], [5.133, 6.892, 8.564], [8.111, 5.044, 6.574], [3.501, 2.99, 6.135], [4.367, 2.756, 9.168], [4.866, 2.257, 6.625], [0.478, 1.562, 11.54], [2.849, 6.98, 5.778], [6.696, 4.365, 11.013], [3.508, 9.333, 8.458], [3.264, 0.193, 7.564], [6.653, 6.576, 8.115], [2.259, 8.384, 7.996], [7.039, 7.876, 10.477], [1.406, 4.541, 12.436], [2.893, 2.445, 12.086], [2.083, 9.344, 11.121], [0.204, 7.961, 6.483], [2.396, 4.202, 10.046], [7.942, 2.156, 10.64], [6.003, 6.395, 12.462], [3.157, 2.364, 17.28], [2.396, 10.401, 12.31], [8.663, 4.085, 9.11], [7.063, 0.898, 10.192], [3.372, 9.377, 10.089], [9.314, 4.246, 11.625], [5.693, 4.813, 12.217], [1.886, 1.781, 9.35], [9.999, 3.663, 14.096], [9.102, 10.183, 6.688], [2.8, 1.732, 5.352], [9.939, 0.973, 8.917], [10.397, 8.024, 24.221], [6.889, 10.375, 18.879], [7.386, 9.891, 13.223], [6.897, 2.777, 24.223], [2.002, 2.747, 20.194], [1.65, 4.07, 24.595], [3.397, 1.301, 22.834], [0.066, 2.008, 19.125], [10.395, 9.276, 22.637], [3.397, 2.775, 24.221], [3.567, 3.928, 20.618], [0.066, 3.602, 20.424], [3.917, 0.668, 19.28], [6.753, 3.726, 20.47], [8.647, 1.631, 24.648], [3.397, 6.552, 22.836], [6.898, 6.551, 22.835], [8.646, 9.32, 24.595], [8.647, 5.439, 23.122], [5.176, 9.932, 21.029], [10.398, 6.554, 22.832], [1.646, 1.629, 24.646], [10.296, 2.069, 15.343], [8.594, 2.818, 20.291], [3.67, 7.626, 19.33], [10.472, 9.178, 20.458], [3.397, 8.025, 24.222], [5.147, 1.629, 24.647], [6.458, 7.45, 19.963], [5.98, 4.015, 13.575], [10.396, 1.303, 22.835], [0.105, 4.964, 18.915], [6.95, 5.519, 15.442], [5.148, 6.879, 24.647], [8.655, 1.425, 18.67], [6.896, 9.275, 22.639], [10.396, 4.026, 22.641], [5.1, 8.748, 12.148], [7.789, 7.022, 16.383], [5.164, 6.31, 18.595], [6.898, 8.024, 24.222], [3.359, 5.043, 18.907], [6.088, 2.835, 15.897], [5.143, 4.07, 24.596], [8.644, 4.071, 24.597], [8.696, 10.474, 20.988], [6.897, 1.302, 22.835], [5.075, 2.669, 20.626], [8.649, 6.879, 24.648], [5.147, 0.189, 23.122], [8.619, 5.279, 20.937], [6.607, 2.334, 18.67], [3.397, 4.026, 22.637], [1.986, 1.366, 18.583], [1.829, 6.598, 19.436], [1.646, 0.19, 23.12], [5.155, 5.243, 21.003], [5.147, 5.44, 23.123], [5.146, 9.32, 24.596], [8.646, 0.19, 23.122], [6.897, 4.024, 22.639], [1.636, 5.202, 20.982], [3.248, 9.378, 20.421], [1.645, 9.32, 24.593], [6.126, 7.452, 17.318], [9.65, 10.037, 18.604], [3.397, 9.274, 22.638], [10.397, 2.775, 24.223], [7.054, 9.289, 20.602], [1.646, 5.44, 23.123], [1.646, 6.879, 24.647], [1.677, 7.997, 20.899], [5.78, 10.255, 12.758], [0.274, 5.166, 17.144], [2.068, 9.797, 18.53], [4.112, 4.712, 11.91], [8.767, 7.928, 20.72], [8.974, 2.128, 16.92], [5.228, 0.634, 16.97], [0.88, 3.704, 16.519], [4.28, 1.814, 15.536], [9.558, 5.818, 16.227], [0.847, 0.722, 16.892], [5.521, 0.95, 18.553], [3.862, 3.741, 15.096], [3.034, 4.343, 16.847], [5.679, 4.318, 15.334], [8.614, 6.873, 18.333], [8.021, 6.553, 19.833], [0.546, 9.509, 17.51], [0.424, 7.935, 18.793], [4.916, 0.5, 13.968], [1.724, 6.082, 17.173], [1.462, 1.581, 14.166], [1.573, 0.037, 20.945], [8.155, 8.593, 15.291], [0.39, 8.648, 16.19], [4.846, 5.19, 16.849]]}, "structure_after_r2SCAN": {"cell_angstrom": [10.5, 10.5, 30.0], "elements": "O O Si O O O O O O O Si O O O Si Si O O Si Si O O Si Si O O Si O Si Si O Si Si Si Si Si O Si Si O Si O Si O O O O O Si O O O O O O Si O O O O O O O Si O O Si O O O O O Hf O O Hf O O O O O Hf Hf Hf O Hf O O O O Hf O O O Hf O O Hf Hf O O O O O O O Hf O O O Hf Hf Hf O O O O O O O O Hf O O O Hf Hf Hf O Hf O Hf O O Hf O O O O Hf Hf Hf O O V V O O O O O O Sc O O V O Sc V O V V O O O O O O O O", "tags": "01011101001011010000100101111100011100000000010100001111011111011111100021121221221111222221221111221121121221112112212122112112122221121122122111111111111111111111111111", "positions_angstrom": [[8.918, 8.432, 8.531], [1.577, 7.993, 11.763], [9.775, 1.052, 7.297], [8.054, 10.163, 10.254], [9.581, 7.91, 10.928], [5.902, 0.776, 11.35], [4.837, 8.443, 8.129], [10.232, 6.356, 12.972], [6.283, 1.078, 8.745], [0.777, 1.049, 6.71], [5.774, 7.489, 11.314], [5.702, 6.305, 5.701], [0.949, 9.932, 10.156], [4.836, 6.818, 10.157], [7.134, 6.383, 6.573], [10.51, 7.773, 12.236], [3.78, 4.45, 5.446], [2.109, 9.531, 5.585], [1.842, 8.138, 6.427], [5.511, 2.351, 8.099], [10.063, 9.014, 13.175], [2.535, 3.349, 7.4], [4.111, 5.93, 6.096], [8.166, 3.787, 10.614], [6.579, 3.515, 7.876], [9.387, 0.679, 14.514], [0.64, 1.008, 9.99], [7.288, 5.226, 18.817], [8.922, 9.736, 14.058], [8.446, 8.604, 10.043], [4.159, 5.885, 7.72], [8.142, 3.76, 7.599], [2.794, 3.078, 8.969], [1.833, 1.416, 12.532], [2.733, 4.045, 11.604], [10.362, 4.721, 12.786], [8.94, 2.442, 6.998], [2.239, 0.499, 6.283], [9.228, 8.556, 6.94], [8.087, 7.658, 6.171], [5.133, 6.892, 8.564], [8.111, 5.044, 6.574], [3.501, 2.99, 6.135], [4.367, 2.756, 9.168], [4.866, 2.257, 6.625], [0.502, 1.563, 11.527], [2.849, 6.98, 5.778], [6.689, 4.416, 10.896], [3.508, 9.333, 8.458], [3.264, 0.193, 7.564], [6.653, 6.576, 8.115], [2.259, 8.384, 7.996], [7.082, 7.88, 10.493], [1.44, 4.596, 12.381], [2.931, 2.479, 11.972], [2.142, 9.372, 11.098], [0.204, 7.961, 6.483], [2.43, 4.25, 10.008], [7.948, 2.181, 10.661], [6.043, 6.395, 12.455], [3.453, 2.469, 17.213], [2.463, 10.431, 12.275], [8.663, 4.085, 9.11], [7.075, 0.926, 10.188], [3.426, 9.398, 10.079], [9.312, 4.317, 11.602], [5.743, 4.821, 12.155], [1.882, 1.797, 9.338], [10.051, 3.764, 14.042], [9.102, 10.183, 6.688], [2.8, 1.732, 5.352], [9.939, 0.973, 8.917], [10.858, 8.096, 23.984], [7.343, 10.528, 18.774], [7.518, 9.946, 13.127], [7.357, 2.848, 23.987], [2.377, 2.814, 20.095], [2.11, 4.141, 24.358], [3.857, 1.373, 22.597], [0.455, 2.133, 18.964], [10.856, 9.347, 22.401], [3.857, 2.846, 23.985], [3.943, 3.989, 20.368], [0.46, 3.725, 20.23], [4.171, 0.763, 19.237], [7.207, 3.807, 20.232], [9.108, 1.702, 24.411], [3.857, 6.624, 22.599], [7.358, 6.623, 22.598], [9.106, 9.391, 24.359], [9.108, 5.51, 22.886], [5.662, 10.112, 20.741], [10.858, 6.625, 22.595], [2.106, 1.7, 24.409], [10.472, 2.186, 15.226], [9.038, 2.886, 20.231], [4.11, 7.712, 19.096], [10.919, 9.227, 20.218], [3.858, 8.097, 23.986], [5.607, 1.7, 24.41], [6.884, 7.511, 19.761], [6.209, 3.982, 13.436], [10.857, 1.374, 22.598], [0.538, 5.064, 18.683], [7.332, 5.533, 15.224], [5.608, 6.95, 24.411], [9.059, 1.476, 18.603], [7.356, 9.346, 22.402], [10.856, 4.098, 22.404], [5.173, 8.763, 12.17], [8.153, 7.063, 16.154], [5.575, 6.372, 18.398], [7.359, 8.095, 23.986], [3.758, 5.126, 18.693], [6.516, 2.877, 15.799], [5.603, 4.141, 24.359], [9.104, 4.143, 24.361], [9.164, 10.541, 20.771], [7.358, 1.374, 22.599], [5.457, 2.672, 20.194], [9.11, 6.95, 24.411], [5.607, 0.26, 22.886], [9.096, 5.355, 20.691], [7.146, 2.457, 18.605], [3.857, 4.097, 22.401], [2.315, 1.405, 18.487], [2.255, 6.689, 19.199], [2.106, 0.261, 22.883], [5.595, 5.242, 20.76], [5.607, 5.511, 22.886], [5.607, 9.391, 24.359], [9.106, 0.262, 22.886], [7.357, 4.096, 22.403], [2.093, 5.294, 20.76], [3.68, 9.451, 20.194], [2.105, 9.391, 24.357], [6.503, 7.484, 17.108], [10.054, 10.083, 18.428], [3.858, 9.345, 22.402], [10.858, 2.847, 23.987], [7.533, 9.339, 20.379], [2.106, 5.511, 22.886], [2.106, 6.95, 24.411], [2.121, 8.063, 20.674], [5.882, 10.262, 12.752], [0.67, 5.301, 16.913], [2.44, 9.825, 18.342], [4.148, 4.735, 11.935], [9.208, 7.981, 20.5], [9.308, 2.224, 16.86], [5.584, 0.905, 17.186], [1.218, 3.826, 16.282], [4.679, 1.848, 15.587], [9.953, 5.945, 15.988], [1.188, 0.778, 16.744], [5.909, 1.142, 18.778], [4.231, 3.687, 14.993], [3.378, 4.41, 16.653], [6.061, 4.337, 15.202], [9.017, 6.988, 18.09], [8.453, 6.623, 19.587], [0.932, 9.585, 17.284], [0.818, 7.959, 18.567], [5.084, 0.483, 14.019], [2.145, 6.179, 16.923], [1.578, 1.658, 14.083], [1.985, 0.11, 20.716], [8.402, 8.718, 15.186], [0.745, 8.727, 15.961], [5.231, 5.226, 16.658]]}, "run_times": ["melt and quench of 2 cells with the learned potential PET-MAD, 64 runs (170 atoms): 3,135 to 6,532 s each on 4 vCPUs (AMD EPYC).", "r²SCAN relaxation, 127 runs (170 atoms): 95 to 1,466 s each on 16 vCPUs (AMD EPYC, Intel Xeon).", "HSE06 single point, 4 runs (170 atoms): 606 to 835 s each on 16 vCPUs (AMD EPYC)."]}